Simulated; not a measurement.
{"formula": "Y4MgCu3", "space_group": "Pmmm", "property": "electric field gradients and quadrupole couplings", "method": {"name": "r²SCAN", "program": "dft", "known_error": "In our tests on 74 crystals, 83 quadrupole couplings of various elements lay typically 10% from the measured ones, and within 25% four times in five, though small ones can be far off."}, "notes": ["The gradients are for atoms at rest. Vzz is the tensor's principal value of largest size. A coupling is the size of eQVzz/h, for the isotope's tabulated quadrupole moment Q (Stone, IAEA, INDC(NDS)-0833, 2021). A site's number counts its element's sites in the structure's order."], "caution": "Some of these results are doubtful; see the notes after them.", "values": {"sites": {"Y1": {"Vzz_1e21_V_per_m2": 3.17, "asymmetry": 0.54}, "Y2": {"Vzz_1e21_V_per_m2": -0.46, "asymmetry": 0.52}, "Y3": {"Vzz_1e21_V_per_m2": -0.94, "asymmetry": 0.47}, "Mg": {"Vzz_1e21_V_per_m2": -0.58, "asymmetry": 0.58, "isotope": "25Mg", "quadrupole_coupling_size_MHz": 2.81, "highest_NQR_line_MHz": 0.797}, "Cu1": {"Vzz_1e21_V_per_m2": 1.58, "asymmetry": 0.74, "Vzz_axis": "along c", "isotope": "63Cu", "quadrupole_coupling_size_MHz": 8.4, "highest_NQR_line_MHz": 4.56}, "Cu2": {"Vzz_1e21_V_per_m2": 1.2, "asymmetry": 0.89, "Vzz_axis": "along a", "isotope": "63Cu", "quadrupole_coupling_size_MHz": 6.4, "highest_NQR_line_MHz": 3.6}}}, "structure": {"cell": {"a": 3.55, "b": 5.034, "c": 9.958}, "sites": [["Y", "1a", 0, 0, 0], ["Y", "1c", 0, 0, 0.5], ["Y", "2r", 0, 0.5, 0.2665], ["Mg", "1f", 0.5, 0.5, 0], ["Cu", "1h", 0.5, 0.5, 0.5], ["Cu", "2s", 0.5, 0, 0.2399]], "relaxed_in": "r²SCAN", "starting_structure": "a calculated one from the Alexandria database"}, "ground_state": {"method": "r²SCAN", "program": "dft", "energy_above_hull_meV_per_atom": 60, "magnetic_order": "none"}, "notes_on_the_results": {"notes": ["By Löwdin's projections, Cu1's d orbitals hold 9.70 electrons, and dxy + dx²−y² − (dxz + dyz)/2 − dz² is +0.01, with z along the axis of Vzz; Cu2's d orbitals hold 9.71 electrons, and dxy + dx²−y² − (dxz + dyz)/2 − dz² is 0.00, with z along the axis of Vzz. These counts move charge from anions to cations, so they compare only between sites with like neighbours, and to about 0.03 electron. A positive imbalance makes Vzz more positive, but uneven p orbitals, which aren't counted, often outweigh it.", "At Y1, Y2, Y3 and Mg, a coarser mesh of k-points may change the gradient by up to a quarter, or by 0.04 × 10²¹ V/m² where it is small.", "Where the asymmetry is near 1, Vzz's sign and axis say little."]}, "run_times": {"this_property": ["r²SCAN single point with electric field gradients, 2 runs (8 atoms): 13 s (1,080 k-points) and 23 s (2,160 k-points) on 16 vCPUs (AMD EPYC).", "r²SCAN single point (8 atoms, 512 k-points): 41 s on 4 vCPUs (AMD EPYC).", "Together these used 12 vCPU-minutes."]}}